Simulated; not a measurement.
{"formula": "YMn4Se8", "space_group": "R-3m", "property": "magnetocrystalline anisotropy and orbital moments", "method": {"name": "r²SCAN with spin–orbit coupling, in the projected form, by second variation, summed by tetrahedra, without the spins' canting", "program": "dft", "known_error": "On 20 ferromagnetic metals in our tests, given their measured structures and orders, it had the measured easy direction for 16 and the anisotropy constant within a factor of two for 10, but another order can reverse its sign. r²SCAN has no unique form for spins that can tilt. On 60 random magnets with small cells, in the DFT code but with smearing, older PAW data and coarser k-meshes, the spin–orbit part in its multicollinear form, which we trust less, differed from the projected form's by a median of 21%, and had the other sign for 6."}, "notes": ["The anisotropy is for 0 K, and includes the dipolar energy. We haven't tested the orbital moments against measurements.", "An element's sites are numbered as they come in the structure.", "The remaining notes are on the crystal's structure and ground state.", "Without a U, r²SCAN can turn an insulating sulfide or selenide with moments into a metal, as r²SCAN did GaV₄S₈ in our tests, though most such metals had no gap in HSE06 either.", "r²SCAN can give a metal moments that are too large, or that the real one lacks, and can choose the wrong order."], "caution": "The crystal's structure or ground state is in some doubt; see the notes after the results.", "values": {"anisotropy_constant_MJ_per_m3": -0.3, "anisotropy_energy_meV_per_magnetic_atom": -0.15, "easy_plane_at_right_angles_to": "c", "direction_is_clear_of_the_k_point_error": true, "field_that_turns_it_out_of_the_plane_T": 1.4, "spin_magnetisation_T": 0.55, "orbital_moments_μB": {"spins along c": {"Mn1": 0.016, "Mn2": 0.025, "Se1": 0.016, "Se2": 0.012}, "spins along a": {"Mn1": 0.016, "Mn2": 0.024, "Se1": 0.019, "Se2": 0.013}}}, "structure": {"cell": {"a": 7.434, "c": 19.845}, "sites": [["Y", "3a", 0, 0, 0], ["Mn", "3b", 0, 0, 0.5], ["Mn", "9d", 0.5, 0, 0.5], ["Se", "6c", 0, 0, 0.2348], ["Se", "18h", 0.1644, 0.8356, 0.0942]], "relaxed_in": "r²SCAN", "starting_structure": "a calculated one from the Alexandria database"}, "ground_state": {"method": "r²SCAN", "program": "dft", "energy_above_hull_meV_per_atom": 62, "magnetic_order": "ferromagnetic"}, "notes_on_the_results": {"notes": ["Spin–orbit coupling is added to the collinear state by second variation. In r²SCAN the spin moments within atomic spheres are Y 0.08, Mn1 4.31, Mn2 3.64, Se1 −0.20, Se2 −0.09 μB.", "The spins lie in the plane at right angles to c. Along c they cost 0.149 meV per magnetic atom more, so K = −0.302 MJ/m³, to within about 0.009 from the k-points and how they are summed.", "In meV per magnetic atom, the energy along a less that along c is made of −0.091 from spin–orbit coupling in second variation with smearing, +0.007 from removing the smearing and −0.066 from the dipolar fields between the atoms (without a sample's shape). Half the change in each element's spin–orbit energy is Y +0.006, Mn +0.034, Se −0.121. That splits what two elements cause together equally between them, and would add up to the first part if second order were exact.", "Orbital moments are means over a site's atoms, projected on orthogonalised (Löwdin) atomic orbitals, in second variation, and positive where parallel to the atom's spin.", "As a magnet it has no easy axis, and so no magnetic hardness.", "The dipolar part is summed over the spin density of the run without spin–orbit coupling. It leaves out each atom's field on itself, taking an atom to be all the points that lie nearest to it. With touching spheres as the atoms, it would be −0.065 meV per magnetic atom, in place of −0.066.", "In its projected form, r²SCAN sees the spin density only along the direction that is being tested, so a tilt of the spins away from that direction has no exchange field. Symmetry lets the spins cant when they lie along some of these directions. The projected form leaves out the energy of that canting, which can exceed the whole anisotropy, and reverse its sign.", "The finest k-mesh has 1,000 points. The directions' energies are summed on it by tetrahedra, which have no smearing but converge more slowly with the k-mesh. The density, the spin and orbital moments and the elements' shares have a Gaussian smearing of 0.1 eV. The PAW data and the cutoff, of 528 eV, are the defaults of the DFT code.", "The remaining notes are on the crystal's structure and ground state.", "The Mn ions lie on a symmetry axis and, by a rough count from the net moment, may have their d level partly filled, and no run started from a Jahn–Teller distortion that alternates from ion to ion. So r²SCAN could have missed a gap that needs such a distortion, or an order of the orbitals or charges."]}, "run_times": {"this_property": ["r²SCAN single point (13 atoms, 5×5×5 k-mesh, spin-polarised): 19 s on 4 vCPUs (Intel Xeon).", "NumPy and SciPy, dipolar sum over the spin density: 9 s on 4 vCPUs (Intel Xeon).", "r²SCAN single point with force-theorem magnetic anisotropy, continued from the converged state (13 atoms, 5×5×5 k-mesh, 10×10×10 k-mesh for the non-self-consistent bands, spin-polarised): 2.8 min on 4 vCPUs (Intel Xeon).", "Together these used 13 vCPU-minutes."]}}